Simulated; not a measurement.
{"step": "O–H → bare O + H on a nearby anion", "site": "a dangling bond on O, backed by one Si", "place": "3.3 Å into the amorphous SiO₂ from interface 1, the Si face, (0001), of 4H-SiC under SiO₂", "stack": "SiO₂ on the polar faces of 4H-SiC", "series": ["the step X–H → bare X + H on a nearby anion (X is the site's own atom), at the dangling bonds in a stack of SiO₂ on the polar faces of 4H-SiC"], "model": "The clean cell has 282 atoms and is 11.1 × 11.1 Å in the plane. It repeats 15 Å of 4H-SiC and 11 Å of amorphous SiO₂, with no vacuum. In the plane the 4H-SiC has r²SCAN's lattice constant (a = 3.078 Å). The film is one small, fully bonded network of about 2.2 g/cm³, which stands in for the glass. Interface 1 has 11 Si–O bonds to the film, with one C adatom on three Si. Interface 2 has eight C–Si and three C–O bonds to the film. The cell is one of 48 networks that were annealed by switching bonds under a model of springs, with eight H atoms on chosen sorts of site. The learned potential PET-MAD relaxed the lowest, and r²SCAN chose among eight for a low energy, a clean gap, a small field in the channel and a usual density. The cell was aged until 47 anneals and pushes with PET-MAD proposed nothing that r²SCAN put 0.01 eV lower. r²SCAN then relaxed its atoms and its period. A real interface has many local structures, and this is only one.", "method": "Plane-wave PAW DFT in our DFT code, with waves that fade out about a cutoff of 510 eV and end at 561, the one k-point (¼, ¼, ¼) and 0.01 eV of Gaussian smearing. A model of springs sketched routes for this step, with its possible partners and the sides from which they meet. A learned potential followed those, and proposed 2 routes. The meta-GGA r²SCAN took a single point at each one's top, and relaxed the ends of each, with all atoms free in a fixed lattice. It ran a climbing-image nudged elastic band of five inner images on 2 of them, and the one with about the lowest top is given, with a preference for the named bonds and for low ends. The screened hybrid HSE06 then relaxed that route's ends and band again. The values in the double range-separated hybrid HISS are single points on HSE06's structures. The values in the GGA RPBE are single points on r²SCAN's structures. The periodic images of each stage's fitted dipole are removed by this study's own model of layered dielectrics. Every functional's start, top and end were solved with a search for lower electronic states. This is one step at one site of one model, and another mechanism can be lower. The energies have no vibrations, tunnelling or temperature.", "known_errors": "Against 10 measured activation energies of H₂'s reaction with dangling bonds and of the H's loss, with zero-point terms, HSE06 was 0.35 eV off on average (16% of their size). That missed our marks, but beat predicting no change between like cases. The others' mean misses were: HISS 0.36 eV (17%), r²SCAN 0.39 eV (18%). At the Si and Ge of a channel, its barriers counted from H₂ in the gas were on average 0.33 eV too low (21%), and its energies to free an H atom 0.48 eV too high (18%). Some of the measured barriers count from H₂ dissolved in the oxide, which could move that first error by 0.1 eV (6%) either way. Those are all in Si, SiGe, SiC or SiO₂, and no other material's, passivant's or step's energy was checked. In 162 cases drawn at random, a wider search from another seed found a top over 0.1 eV lower in r²SCAN for 11, by up to 1.05 eV (65% of its barrier). In 124 cases, VASP's r²SCAN barrier on the same structures differed by 0.01 eV on average (0.9%).", "notes": ["In r²SCAN another route's end, with the products placed otherwise, lies 0.05 eV under this one's, so the barrier from there is that much higher."], "conventions": "The reaction energy is the end's less the start's. Each is this route's own local minimum, with the reactants or the products side by side, and their lowest form can lie well under it. Atoms keep their numbers in the clean stack, but for added ones and the site's own H, which follow those, and z runs across the layers. Each near atom is given in one periodic image, so a bond may cross the cell's edge. An IAO charge is an atom's charge in our DFT code's intrinsic atomic orbitals.", "bonds_in_HSE06": {"broken": ["O190–H283"], "formed": ["O244–H283"]}, "barrier_eV": {"HSE06": 2.64, "HISS": 2.79, "r²SCAN": 2.61, "RPBE": 2.42}, "reverse_barrier_eV": {"HSE06": 0.03, "HISS": 0.06, "r²SCAN": 0.05, "RPBE": 0.04}, "reaction_energy_eV": {"HSE06": 2.6, "HISS": 2.73, "r²SCAN": 2.56, "RPBE": 2.38}, "agreement_of_the_functionals": {"spread_of_the_barrier": "0.37 eV, or 14% of HSE06's barrier", "all_give_the_reaction_energy_one_sign": true}, "paths": {"HSE06": {"distance_along_it_angstrom": [0.0, 0.53, 1.04, 1.65, 2.19, 2.73, 3.16], "uncorrected_energy_eV": [0.0, 0.05, 0.13, 0.39, 1.34, 2.64, 2.6], "lengths_angstrom": {"O190–H283": [0.96, 0.96, 0.96, 0.96, 1.01, 1.61, 2.11], "O244–H283": [2.99, 2.79, 2.6, 2.17, 1.56, 1.05, 0.98]}}, "r²SCAN": {"distance_along_it_angstrom": [0.0, 0.52, 1.06, 1.59, 2.2, 2.73, 3.23], "uncorrected_energy_eV": [0.0, 0.05, 0.12, 0.33, 1.36, 2.61, 2.56], "lengths_angstrom": {"O190–H283": [0.97, 0.96, 0.96, 0.96, 1.03, 1.62, 2.18], "O244–H283": [2.99, 2.82, 2.6, 2.25, 1.56, 1.06, 0.98]}}}, "hydrogen's_vibrations_in_r²SCAN": {"moving_atoms_with_all_others_held": ["H283"], "harmonic_modes_per_cm": {"start": [436, 964, 3537], "top": [513, 941, 2375], "end": [572, 1064, 3400]}, "note": "The top's unstable mode needs atoms that are held here, so it isn't among these, and the top's zero-point term keeps a mode too many.", "zero_point_energy_to_add_eV": {"barrier": {"H": -0.069, "D": -0.049}, "reverse_barrier": {"H": -0.075, "D": -0.053}, "reaction_energy": {"H": 0.006, "D": 0.004}}}, "rates": {"about": "Estimates as (kT/h) exp(−barrier/kT), with any zero-point term above, and with no entropy or tunnelling. They are for atoms that already lie as at that end, so the supply of a reactant isn't in them. A barrier under 0.15 eV has none, nor has a path with no top between its ends, or an end that is held or that lies over a dip. The isotope ratio is from the harmonic partition functions of the modes above. An error of 0.1 eV is a factor of 18 at 125 °C, and of 6 at 400 °C.", "forward at 125 °C": {"log10_per_second": {"HSE06": -19.6, "HISS": -21.5, "r²SCAN": -19.2, "RPBE": -16.8}, "spread_in_decades": 4.7, "rate_over_that_with_D_for_every_moving_H": 1.8}, "forward at 400 °C": {"log10_per_second": {"HSE06": -6.1, "HISS": -7.2, "r²SCAN": -5.9, "RPBE": -4.5}, "spread_in_decades": 2.7, "rate_over_that_with_D_for_every_moving_H": 1.4}}, "electrons_in_HSE06": {"gap of 4H-SiC, eV": 3.13, "start": {"iao_charges": {"H283": 0.4, "O190": -0.85, "O244": -0.92}}, "top": {"iao_charges": {"H283": 0.42, "O190": -0.98, "O244": -0.81}, "localised orbitals over the valence edge of 4H-SiC": [{"eV": -1.37, "spin": "both", "filling": 1.0, "largest_shares": {"O190": 0.35}}, {"eV": -1.05, "spin": "both", "filling": 1.0, "largest_shares": {"O190": 0.32}}]}, "end": {"iao_charges": {"H283": 0.45, "O190": -0.99, "O244": -0.78}, "localised orbitals over the valence edge of 4H-SiC": [{"eV": -1.01, "spin": "both", "filling": 1.0, "largest_shares": {"O190": 0.58}}, {"eV": -0.77, "spin": "both", "filling": 1.0, "largest_shares": {"O190": 0.43}}]}}, "ends_in_HSE06": {"start": [{"atom": "H283", "bonds_angstrom": {"O190": 0.965}}, {"atom": "O190", "bonds_angstrom": {"H283": 0.965, "Si200": 1.597}, "bond_angles_degrees": [120.6]}, {"atom": "O244", "bonds_angstrom": {"Si203": 1.62, "Si200": 1.63}, "bond_angles_degrees": [147.1]}], "end": [{"atom": "H283", "bonds_angstrom": {"O244": 0.982}}, {"atom": "O190", "bonds_angstrom": {"Si200": 1.518}}, {"atom": "O244", "bonds_angstrom": {"H283": 0.982, "Si203": 1.709, "Si200": 1.943}, "bond_angles_degrees": [88.5, 115.0, 140.9]}]}, "near_atoms_in_HSE06_angstrom": {"start": {"H283": [0.54, -1.65, -1.09], "O244": [-1.15, 0.36, 0.33], "O190": [0.15, -1.87, -0.23], "Si200": [-1.25, -1.26, 0.21], "Si203": [-1.17, 1.66, 1.31], "H182": [-1.16, 1.03, -1.96], "O269": [1.76, -0.4, 2.01], "O270": [-0.08, 1.44, 2.47], "O281": [2.74, 1.18, 0.15], "O278": [-2.41, -1.64, -0.85], "O227": [-1.68, -1.95, 1.6], "Si216": [0.72, 0.18, 3.11], "O247": [-0.92, 3.07, 0.53], "C181": [-1.14, 0.99, -3.05], "O279": [1.66, -1.76, -2.53], "O276": [-2.65, 1.81, 1.95], "O224": [-3.59, 1.86, -0.53], "O267": [2.89, -3.01, -0.36], "Si188": [-3.99, 1.62, 1.07], "Si219": [2.77, -2.87, -1.96], "O274": [-4.38, 0.07, 1.23], "Si166": [1.46, -1.54, -4.19], "O234": [-0.7, -3.99, -2.62]}, "top, those over 0.1 Å from the start": {"H283": [0.0, 0.0, 0.0], "O244": [-0.93, 0.39, 0.28], "O190": [0.3, -1.57, -0.2], "Si200": [-1.18, -1.48, 0.2], "Si203": [-1.08, 1.71, 1.32], "O276": [-2.57, 1.7, 1.89]}, "end, those over 0.1 Å from the start": {"H283": [0.07, 0.22, -0.03], "O244": [-0.86, 0.37, 0.27], "O190": [0.3, -1.87, -0.18], "Si200": [-1.14, -1.55, 0.2], "Si203": [-1.06, 1.7, 1.32], "O276": [-2.55, 1.64, 1.88]}}, "other_routes_in_r²SCAN": ["Its top lies 0.03 eV over the given one's."], "run_times": ["r²SCAN relaxation in our DFT code (282 atoms): 48 s on 16 vCPUs (AMD EPYC).", "r²SCAN single point with a search for lower states in our DFT code, 4 runs (282 atoms): 100 to 371 s each on 16 vCPUs (AMD EPYC, Intel Xeon).", "sketches of the reaction's routes from a model of springs: 5 s on 2 vCPUs (AMD EPYC).", "searches for saddles and their ends with a learned potential, and not DFT (282 atoms): 25 s on one shared H100.", "r²SCAN single point in our DFT code, 2 runs (282 atoms): 55 to 70 s each on 16 vCPUs (Intel Xeon).", "r²SCAN relaxation of a reaction's end in our DFT code, 4 runs (282 atoms): 55 to 95 s each on 16 vCPUs (AMD EPYC, Intel Xeon).", "r²SCAN elastic band in our DFT code, 2 runs (282 atoms): 536 to 1,290 s each on 16 vCPUs (AMD EPYC, Intel Xeon).", "HSE06 relaxation in our DFT code (282 atoms): 221 s on 16 vCPUs (AMD EPYC).", "HSE06 single point with a search for lower states in our DFT code (282 atoms): 29 s on one H200.", "HSE06 relaxation of a reaction's end in our DFT code, 2 runs (282 atoms): 214 to 910 s each on 16 vCPUs (Intel Xeon, Intel Xeon Platinum 8259CL).", "HSE06 elastic band in our DFT code (282 atoms): 1,882 s on 32 vCPUs (Intel Xeon).", "HSE06 single point with a search for lower states in our DFT code, 3 runs (282 atoms): 613 to 1,543 s each on 32 vCPUs (AMD EPYC, Intel Xeon).", "HISS single point with a search for lower states in our DFT code, 3 runs (282 atoms): 615 to 2,602 s each on 32 vCPUs (Intel Xeon).", "HISS single point with a search for lower states in our DFT code (282 atoms): 53 s on one H200.", "RPBE single point with a search for lower states in our DFT code, 4 runs (282 atoms): 74 to 93 s each on 16 vCPUs (AMD EPYC, Intel Xeon).", "r²SCAN displacements of hydrogen in our DFT code, 3 runs (282 atoms): 131 to 401 s each on 16 vCPUs (AMD EPYC, Intel Xeon)."]}